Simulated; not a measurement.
{"formula": "Sc3Ni4Ga2", "space_group": "C2/m", "property": "electric field gradients and quadrupole couplings", "method": {"name": "r²SCAN", "program": "our DFT code", "known_error": "In our tests on 74 crystals, 83 quadrupole couplings of various elements lay typically 10% from the measured ones, and within 25% four times in five, though small ones can be far off."}, "notes": ["The gradients are for atoms at rest. Vzz is the tensor's principal value of largest size. A coupling is the size of eQVzz/h, for the isotope's tabulated quadrupole moment Q (Stone, IAEA, INDC(NDS)-0833, 2021). A site's number counts its element's sites in the structure's order."], "caution": "Some of these results are doubtful; see the notes after them.", "values": {"sites": {"Sc1": {"Vzz_1e21_V_per_m2": -3.31, "asymmetry": 0.53, "isotope": "45Sc", "quadrupole_coupling_size_MHz": 17.6, "highest_NQR_line_MHz": 3.66}, "Sc2": {"Vzz_1e21_V_per_m2": -1.74, "asymmetry": 0.56, "isotope": "45Sc", "quadrupole_coupling_size_MHz": 9.26, "highest_NQR_line_MHz": 1.92}, "Ni1": {"Vzz_1e21_V_per_m2": 7.42, "asymmetry": 0.37, "isotope": "61Ni", "quadrupole_coupling_size_MHz": 29.1, "highest_NQR_line_MHz": 14.9}, "Ni2": {"Vzz_1e21_V_per_m2": 5.19, "asymmetry": 0.16, "isotope": "61Ni", "quadrupole_coupling_size_MHz": 20.3, "highest_NQR_line_MHz": 10.2}, "Ga": {"Vzz_1e21_V_per_m2": 11.5, "asymmetry": 0.19, "Vzz_axis": "at 82° to its shortest bond (to Ni)", "isotope": "69Ga", "quadrupole_coupling_size_MHz": 47.4, "highest_NQR_line_MHz": 23.9}}}, "structure": {"cell": {"a": 8.794, "b": 4.041, "c": 7.824, "beta": 95.2}, "sites": [["Sc", "2a", 0, 0, 0], ["Sc", "4i", 0.3706, 0, 0.6112], ["Ni", "4i", 0.0795, 0, 0.6328], ["Ni", "4i", 0.2769, 0, 0.9115], ["Ga", "4i", 0.3236, 0, 0.2188]], "relaxed_in": "r²SCAN", "starting_structure": "a calculated one from the Alexandria database"}, "ground_state": {"method": "r²SCAN", "program": "our DFT code", "energy_above_hull_meV_per_atom": 73, "magnetic_order": "none"}, "notes_on_the_results": {"notes": ["By Löwdin's projections, Ga's p orbital along the axis of Vzz holds 0.91 electrons, and the two across it 1.01 each on average. These counts move charge from anions to cations, so they compare only between sites with like neighbours, and to about 0.03 electron. In our tests an imbalance of under 0.2 electron followed the gradient poorly.", "The gradient at Ni1 and Ni2 is less sure than the known error says. In our repeats of gradients over 0.3 × 10²¹ V/m² that passed our other checks, our DFT code's and VASP's sizes differed by over a quarter at 17 of 48 sites of Ni and 12 of 44 of Ir, against 4% of all others.", "At Sc1, Sc2, Ni1 and Ni2, a coarser mesh of k-points may change the gradient by up to a quarter, or by 0.04 × 10²¹ V/m² where it is small."]}, "run_times": {"this_property": ["Our DFT code, r²SCAN single point with electric field gradients, 2 runs (9 atoms): 21 s (1,512 k-points) and 49 s (2,880 k-points) on 16 vCPUs (AMD EPYC).", "Our DFT code, r²SCAN single point (9 atoms, 675 k-points): 19 s on 16 vCPUs (Intel Xeon).", "Together these used 24 vCPU-minutes."]}}